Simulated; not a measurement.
{"formula": "K3ReH6", "space_group": "Fm-3m", "property": "Bader charges", "method": {"name": "r²SCAN, with Bader's analysis of the density", "program": "our DFT code", "known_error": "In our tests on over 100 crystals, our DFT code's and VASP's mean charges of an element differed by 0.01 e in the median, and by about 0.3 e at most, in perchlorates, where our DFT code's match a calculation with all the electrons."}, "notes": ["A Bader charge is not an oxidation state: in a salt it's usually smaller, and in an alloy it also counts how the atoms share the space.", "Our own script averages the atoms' charges, and gives any maximum of the density on a bond between two like atoms of a non-metal or metalloid to those atoms.", "The values leave out spin–orbit coupling.", "The remaining notes are on the crystal's structure and ground state.", "With spin–orbit coupling a gap in r²SCAN is usually too narrow, so it needn't be nearer the real one than the gap without.", "The magnetic orders were compared without spin–orbit coupling, which is strong on Re, and can change which is lowest.", "r²SCAN can choose the wrong magnetic order, or give one to a crystal that really has none."], "caution": "The crystal's structure or ground state is in some doubt; see the notes after the results.", "structure": {"cell": {"a": 8.545}, "sites": [["K", "4a", 0, 0, 0], ["K", "8c", 0.25, 0.25, 0.25], ["Re", "4b", 0.5, 0.5, 0.5], ["H", "24e", 0.2926, 0, 0]], "relaxed_in": "r²SCAN", "starting_structure": "a calculated one from the Materials Project"}, "values": {"mean_charges_e": {"K": 0.8, "Re": 0.89, "H": -0.55}, "mean_basin_volumes_Å3": {"K": 21.6, "Re": 20.4, "H": 11.8}}, "ground_state": {"method": "r²SCAN", "program": "our DFT code", "energy_above_hull_meV_per_atom": 160, "magnetic_order": "antiferromagnetic"}, "notes_on_the_results": {"notes": ["The remaining notes are on the crystal's structure and ground state.", "In its magnetic order, a distortion strains the crystal by up to 0.5% and shifts atoms by up to 0.02 Å, which is averaged out in the structure that is given.", "Without a U, the gap in r²SCAN of a compound with moments on an open d shell can be several times too narrow."]}, "run_times": {"this_property": ["Our DFT code, r²SCAN single point with Bader charges (20 atoms, 108 k-points, spin-polarised): 38 s on 4 vCPUs (AMD EPYC)."]}}